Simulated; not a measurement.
{"formula": "Mn4Fe2Ga3", "space_group": "P-3m1", "property": "Bader charges", "method": {"name": "r²SCAN, with Bader's analysis of the density", "program": "our DFT code", "known_error": "In our tests on over 100 crystals, our DFT code's and VASP's mean charges of an element differed by 0.01 e in the median, and by about 0.3 e at most, in perchlorates, where our DFT code's match a calculation with all the electrons."}, "notes": ["Sites are numbered by element in the order of the structure's list, and are given only where an element's atoms differ by 0.05 e or more.", "A Bader charge is not an oxidation state: in a salt it's usually smaller, and in an alloy it also counts how the atoms share the space.", "Our own script averages the atoms' charges, and gives any maximum of the density on a bond between two like atoms of a non-metal or metalloid to those atoms.", "Electrons between the atoms, as in an electride, count as an atom's unless the density has a maximum there.", "The remaining notes are on the crystal's structure and ground state.", "r²SCAN puts the magnetic metals Cr, Fe and Co too low in energy beside many of their compounds, so one that has been made can seem unstable, most of all where that element is among its competing phases.", "r²SCAN can give a metal moments that are too large, or that the real one lacks, and can choose the wrong order.", "r²SCAN's large moments on Mn made several metals' volumes over 5% too large in our tests."], "values": {"mean_charges_e": {"Mn": 0.32, "Fe": -0.08, "Ga": -0.37}, "charges_of_unlike_sites_e": {"Mn1": 0.29, "Mn2": 0.34, "Ga1": -0.5, "Ga2": -0.31}, "mean_basin_volumes_Å3": {"Mn": 12.5, "Fe": 13.1, "Ga": 15.4}}, "structure": {"cell": {"a": 4.231, "c": 7.886}, "sites": [["Mn", "2c", 0, 0, 0.3336], ["Mn", "2d", "1/3", "2/3", 0.1094], ["Fe", "2d", "1/3", "2/3", 0.4428], ["Ga", "1a", 0, 0, 0], ["Ga", "2d", "1/3", "2/3", 0.7579]], "relaxed_in": "r²SCAN", "starting_structure": "a calculated one from the Alexandria database"}, "ground_state": {"method": "r²SCAN", "program": "our DFT code", "energy_above_hull_meV_per_atom": 52, "magnetic_order": "ferromagnetic"}, "run_times": {"this_property": ["Our DFT code, r²SCAN single point with Bader charges (9 atoms, 900 k-points, spin-polarised): 31 s on 16 vCPUs (AMD EPYC)."]}}